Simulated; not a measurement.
{"formula": "Ge2O3(SO4)", "space_group": "Pmn2_1", "property": "Raman spectrum", "method": {"name": "harmonic modes at Γ, from force constants by displacements in r²SCAN+rVV10, and Born charges and Raman tensors by perturbation theory in r²SCAN, with Placzek's formula for a powder's areas at 532 nm and 300 K, off resonance", "program": "The DFT code, with our own scripts for the modes, their symmetries and their areas", "known_error": "In our tests on 40 insulators, half of 110 measured Raman lines were met within 1.4%, and nine in ten within 7%; the line of largest area was the one that is measured strongest in 8 of 10 crystals (whose spectra we took from memory), and no efficiency was set against a measured one."}, "notes": ["Strongest means of largest area. Widths aren't calculated, and a narrow line may stand taller.", "Only a few kinds of bond are examined in naming a mode's motion, so it may also stretch others.", "Stability away from Γ wasn't calculated.", "The remaining notes are on the crystal's structure and ground state.", "The gap in r²SCAN+rVV10 is typically 20 to 30% too narrow, by our tests."], "caution": "The crystal's structure or ground state is in some doubt; see the notes after the results.", "values": {"lines_allowed_by_symmetry": 57, "strongest_line_cm-1": 369, "strongest_line_percent_of_area": 21, "strongest_line_efficiency_1e-9_per_cm_per_sr": 73, "total_efficiency_1e-9_per_cm_per_sr": 340, "lines": [{"frequency_cm-1": 65, "symmetry": "B1", "area_percent_of_strongest": 4, "kinetic_energy_and_motion": "Ge 52%, O 43%"}, {"frequency_cm-1": 66, "symmetry": "A2", "area_percent_of_strongest": 9, "kinetic_energy_and_motion": "Ge 53%, O 43%"}, {"frequency_cm-1": 80, "symmetry": "A1", "area_percent_of_strongest": 24, "kinetic_energy_and_motion": "O 57%, S 21%, Ge 21%; shifts SO₄ groups"}, {"frequency_cm-1": 101, "symmetry": "A2", "area_percent_of_strongest": "<1", "kinetic_energy_and_motion": "O 83%, Ge 16%; turns SO₄ groups"}, {"frequency_cm-1": 106, "symmetry": "B2", "area_percent_of_strongest": 3, "kinetic_energy_and_motion": "O 74%, S 18%"}, {"frequency_cm-1": 115, "symmetry": "B2", "area_percent_of_strongest": "<1", "kinetic_energy_and_motion": "O 79%, S 19%; shifts SO₄ groups"}, {"frequency_cm-1": 119, "symmetry": "A1", "area_percent_of_strongest": 2, "kinetic_energy_and_motion": "O 72%, Ge 26%; turns SO₄ groups"}, {"frequency_cm-1": 139, "symmetry": "A2", "area_percent_of_strongest": 12, "kinetic_energy_and_motion": "O 61%, S 23%, Ge 15%; shifts SO₄ groups"}, {"frequency_cm-1": 141, "symmetry": "A1", "area_percent_of_strongest": 24, "kinetic_energy_and_motion": "O 53%, Ge 33%"}, {"frequency_cm-1": 143, "symmetry": "B1", "area_percent_of_strongest": 8, "kinetic_energy_and_motion": "O 83%; turns SO₄ groups"}, {"frequency_cm-1": 149, "symmetry": "A2", "area_percent_of_strongest": 6, "kinetic_energy_and_motion": "Ge 72%, O 25%"}, {"frequency_cm-1": 159, "symmetry": "A1", "area_percent_of_strongest": 13, "kinetic_energy_and_motion": "O 86%"}, {"frequency_cm-1": 203, "symmetry": "B1", "area_percent_of_strongest": 1, "kinetic_energy_and_motion": "O 54%, Ge 36%"}, {"frequency_cm-1": 215, "symmetry": "A2", "area_percent_of_strongest": 4, "kinetic_energy_and_motion": "O 77%, Ge 22%"}, {"frequency_cm-1": 223, "symmetry": "B2", "area_percent_of_strongest": "<1", "kinetic_energy_and_motion": "Ge 55%, O 44%"}, {"frequency_cm-1": 241, "symmetry": "B1", "area_percent_of_strongest": "<1", "kinetic_energy_and_motion": "O 68%, Ge 32%"}, {"frequency_cm-1": 242, "symmetry": "B2", "area_percent_of_strongest": 3, "kinetic_energy_and_motion": "O 55%, Ge 41%"}, {"frequency_cm-1": 258, "symmetry": "A2", "area_percent_of_strongest": "<1", "kinetic_energy_and_motion": "O 56%, Ge 41%"}, {"frequency_cm-1": 260, "symmetry": "A1", "area_percent_of_strongest": 2, "kinetic_energy_and_motion": "O 67%, Ge 32%"}, {"frequency_cm-1": 275, "symmetry": "B2", "area_percent_of_strongest": 2, "kinetic_energy_and_motion": "O 96%"}, {"frequency_cm-1": 291, "symmetry": "A1", "area_percent_of_strongest": "<1", "kinetic_energy_and_motion": "O 79%, Ge 18%"}, {"frequency_cm-1": 294, "symmetry": "B1", "area_percent_of_strongest": "<1", "kinetic_energy_and_motion": "O 92%"}, {"frequency_cm-1": 295, "symmetry": "A2", "area_percent_of_strongest": 11, "kinetic_energy_and_motion": "O 83%, Ge 17%"}, {"frequency_cm-1": 309, "symmetry": "B1", "area_percent_of_strongest": "<1", "kinetic_energy_and_motion": "O 60%, Ge 38%"}, {"frequency_cm-1": 330, "symmetry": "B2", "area_percent_of_strongest": 5, "kinetic_energy_and_motion": "O 84%"}, {"frequency_cm-1": 369, "symmetry": "A1", "area_percent_of_strongest": 100, "kinetic_energy_and_motion": "O 74%, S 17%"}, {"frequency_cm-1": 383, "symmetry": "B2", "area_percent_of_strongest": 3, "kinetic_energy_and_motion": "O 60%, Ge 29%"}, {"frequency_cm-1": 441, "symmetry": "A1", "area_percent_of_strongest": 46, "kinetic_energy_and_motion": "O 88%; bends SO₄ groups"}, {"frequency_cm-1": 449, "symmetry": "B2", "area_percent_of_strongest": 2, "kinetic_energy_and_motion": "O 85%; bends SO₄ groups"}, {"frequency_cm-1": 450, "symmetry": "A2", "area_percent_of_strongest": "<1", "kinetic_energy_and_motion": "O 69%, Ge 31%"}, {"frequency_cm-1": 459, "symmetry": "A1", "area_percent_of_strongest": 29, "kinetic_energy_and_motion": "O 65%, Ge 31%"}, {"frequency_cm-1": 527, "symmetry": "B2", "area_percent_of_strongest": "<1", "kinetic_energy_and_motion": "O 55%, Ge 44%"}, {"frequency_cm-1": 532, "symmetry": "B1", "area_percent_of_strongest": 5, "kinetic_energy_and_motion": "O 50%, Ge 49%"}, {"frequency_cm-1": 535, "symmetry": "B1", "area_percent_of_strongest": 5, "kinetic_energy_and_motion": "O 85%; bends SO₄ groups"}, {"frequency_cm-1": 538, "symmetry": "A2", "area_percent_of_strongest": "<1", "kinetic_energy_and_motion": "O 88%; bends SO₄ groups"}, {"frequency_cm-1": 568, "symmetry": "B2", "area_percent_of_strongest": 1, "kinetic_energy_and_motion": "O 65%, Ge 25%"}, {"frequency_cm-1": 579, "symmetry": "A1", "area_percent_of_strongest": 11, "kinetic_energy_and_motion": "O 58%, Ge 25%, S 17%"}, {"frequency_cm-1": 583, "symmetry": "A1", "area_percent_of_strongest": 14, "kinetic_energy_and_motion": "O 72%, Ge 18%"}, {"frequency_cm-1": 585, "symmetry": "B2", "area_percent_of_strongest": 1, "kinetic_energy_and_motion": "O 73%, S 18%; bends SO₄ groups"}, {"frequency_cm-1": 680, "symmetry": "B1", "area_percent_of_strongest": "<1", "kinetic_energy_and_motion": "O 78%; bends SO₄ groups"}, {"frequency_cm-1": 683, "symmetry": "A2", "area_percent_of_strongest": "<1", "kinetic_energy_and_motion": "O 79%; bends SO₄ groups"}, {"frequency_cm-1": 684, "symmetry": "B2", "area_percent_of_strongest": 9, "kinetic_energy_and_motion": "O 85%; bends SO₄ groups"}, {"frequency_cm-1": 685, "symmetry": "A1", "area_percent_of_strongest": 47, "kinetic_energy_and_motion": "O 85%; bends SO₄ groups"}, {"frequency_cm-1": 792, "symmetry": "B1", "area_percent_of_strongest": 3, "kinetic_energy_and_motion": "O 65%, S 35%; stretches S–O antisymmetrically"}, {"frequency_cm-1": 812, "symmetry": "A2", "area_percent_of_strongest": "<1", "kinetic_energy_and_motion": "O 71%, S 26%; stretches S–O antisymmetrically"}, {"frequency_cm-1": 850, "symmetry": "B1", "area_percent_of_strongest": "<1", "kinetic_energy_and_motion": "O 88%; stretches Ge–O"}, {"frequency_cm-1": 857, "symmetry": "A1", "area_percent_of_strongest": 2, "kinetic_energy_and_motion": "O 87%; stretches S–O"}, {"frequency_cm-1": 860, "symmetry": "B2", "area_percent_of_strongest": "<1", "kinetic_energy_and_motion": "O 86%; stretches S–O"}, {"frequency_cm-1": 908, "symmetry": "A1", "area_percent_of_strongest": "<1", "kinetic_energy_and_motion": "O 89%; stretches Ge–O"}, {"frequency_cm-1": 912, "symmetry": "A2", "area_percent_of_strongest": "<1", "kinetic_energy_and_motion": "O 89%; stretches Ge–O"}, {"frequency_cm-1": 959, "symmetry": "A2", "area_percent_of_strongest": "<1", "kinetic_energy_and_motion": "O 77%; stretches Ge–O"}, {"frequency_cm-1": 996, "symmetry": "B1", "area_percent_of_strongest": "<1", "kinetic_energy_and_motion": "O 94%; stretches Ge–O"}, {"frequency_cm-1": 1014, "symmetry": "B2", "area_percent_of_strongest": 1, "kinetic_energy_and_motion": "O 92%; stretches Ge–O"}, {"frequency_cm-1": 1190, "symmetry": "A1", "area_percent_of_strongest": 29, "kinetic_energy_and_motion": "O 74%, S 26%; stretches S–O antisymmetrically"}, {"frequency_cm-1": 1192, "symmetry": "B2", "area_percent_of_strongest": "<1", "kinetic_energy_and_motion": "O 73%, S 27%; stretches S–O antisymmetrically"}, {"frequency_cm-1": 1407, "symmetry": "A1", "area_percent_of_strongest": 11, "kinetic_energy_and_motion": "O 54%, S 46%; stretches S–O antisymmetrically"}, {"frequency_cm-1": 1408, "symmetry": "B2", "area_percent_of_strongest": 7, "kinetic_energy_and_motion": "O 54%, S 46%; stretches S–O antisymmetrically"}], "optical_modes_by_where_symmetry_allows_them": {"Raman": "13A2", "Raman and infrared": "16A1 + 12B1 + 16B2"}, "mean_electronic_permittivity": 2.57}, "structure": {"cell": {"a": 9.818, "b": 5.628, "c": 5.082}, "sites": [["Ge", "4b", 0.1564, 0.0608, 0], ["S", "2a", 0, 0.3915, 0.3102], ["O", "2a", 0, 0.193, 0.4874], ["O", "2a", 0, 0.6265, 0.4088], ["O", "2a", 0, 0.9258, 0.9419], ["O", "4b", 0.1246, 0.36, 0.1179], ["O", "4b", 0.2436, 0.8901, 0.2272]], "relaxed_in": "r²SCAN+rVV10", "starting_structure": "a calculated one from the Open Quantum Materials Database"}, "ground_state": {"method": "r²SCAN+rVV10", "program": "dft", "energy_above_hull_meV_per_atom": 106, "magnetic_order": "none"}, "notes_on_the_results": {"notes": ["In the vibration at 369 cm⁻¹, with the largest move of an atom taken as 0.1 Å, the first-order changes of length include +0.01 to +0.04 Å for Ge–O (1.72 to 1.81 Å long, and changing most at 1.81).", "For the three strongest lines, the sites with at least 15% of the kinetic energy are: O2 (34%), O5 (25%) and S (17%) in the A1 line at 369 cm⁻¹; O4 (70%) in the A1 line at 685 cm⁻¹; O4 (47%) and O1 (19%) in the A1 line at 441 cm⁻¹. An element's sites are numbered in the structure's order.", "Polar modes are given at their transverse frequencies, with only the Raman area that is scattered within about 15 cm⁻¹ of those. Their longitudinal and oblique waves scatter at other frequencies, up to 1437 cm⁻¹, and are left out of the lines, the total and the shares.", "The remaining notes are on the crystal's structure and ground state.", "The crystal's relaxation moved far from the starting structure."]}, "run_times": {"this_property": ["r²SCAN+rVV10 finite-difference Γ-point phonons with their ground state (20 atoms, 36 k-points): 98 s on 16 vCPUs (AMD EPYC).", "r²SCAN DFPT permittivity and Born charges with their ground state (20 atoms, 36 k-points, further k-points of its own for the field's response): 16 s on 16 vCPUs (AMD EPYC).", "r²SCAN DFPT Raman tensors and χ⁽²⁾ with their ground state (20 atoms, 18 k-points, 75-point k-mesh for the density and further k-points of its own for the field's response): 75 s on 16 vCPUs (AMD EPYC).", "Together these used 50 vCPU-minutes."]}}